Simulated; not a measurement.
{"formula": "Ni7Pt5", "space_group": "C222", "property": "magnetocrystalline anisotropy and orbital moments", "method": {"name": "r²SCAN with spin–orbit coupling, in the projected form, by second variation, summed by tetrahedra, without the spins' canting", "program": "dft", "known_error": "On 20 ferromagnetic metals in our tests, given their measured structures and orders, it had the measured easy direction for 16 and the anisotropy constant within a factor of two for 10, but another order can reverse its sign. r²SCAN has no unique form for spins that can tilt. On 60 random magnets with small cells, in the DFT code but with smearing, older PAW data and coarser k-meshes, the spin–orbit part in its multicollinear form, which we trust less, differed from the projected form's by a median of 21%, and had the other sign for 6."}, "notes": ["The anisotropy field is 2K/M, the magnetic hardness is √(K/μ₀M²), and the bound on the energy product is for a coercivity as large as that field.", "With so heavy an element, second variation can be a third off a self-consistent result.", "The anisotropy is for 0 K, and includes the dipolar energy. We haven't tested the orbital moments against measurements.", "An element's sites are numbered as they come in the structure.", "The remaining notes are on the crystal's structure and ground state.", "Another structure of this formula, one from Alexandria in space group P2, lies 14 meV per atom below the crystal.", "r²SCAN can give a metal moments that are too large, or that the real one lacks, and can choose the wrong order."], "structure": {"cell": {"a": 5.213, "b": 7.463, "c": 7.971}, "sites": [["Ni", "2a", 0, 0, 0], ["Ni", "4i", 0, 0, 0.3415], ["Ni", "4k", 0.25, 0.25, 0.5016], ["Ni", "4k", 0.25, 0.25, 0.8299], ["Pt", "2b", 0, 0.5, 0], ["Pt", "4j", 0, 0.5, 0.3377], ["Pt", "4k", 0.25, 0.25, 0.17]], "relaxed_in": "r²SCAN", "starting_structure": "a calculated one from the Alexandria database"}, "values": {"anisotropy_constant_MJ_per_m3": 0.43, "anisotropy_energy_meV_per_magnetic_atom": 0.059, "easy_axis": "b", "hard_axis": "c", "direction_is_clear_of_the_k_point_error": true, "anisotropy_field_T": 2.1, "magnetic_hardness_parameter": 1.4, "bound_on_the_energy_product_kJ_per_m3": 55, "spin_magnetisation_T": 0.52, "orbital_moments_μB": {"spins along b": {"Ni1": 0.03, "Ni2": 0.039, "Ni3": 0.044, "Ni4": 0.028, "Pt1": 0.05, "Pt2": 0.056, "Pt3": 0.066}, "spins along a": {"Ni1": 0.043, "Ni2": 0.056, "Ni3": 0.022, "Ni4": 0.033, "Pt1": 0.034, "Pt2": 0.058, "Pt3": 0.051}}}, "ground_state": {"method": "r²SCAN", "program": "dft", "energy_above_hull_meV_per_atom": 37, "magnetic_order": "ferromagnetic"}, "notes_on_the_results": {"notes": ["Spin–orbit coupling is added to the collinear state by second variation. In r²SCAN the spin moments within atomic spheres are Ni1 1.01, Ni2 1.01, Ni3 0.87, Ni4 0.88, Pt1 0.20, Pt2 0.25, Pt3 0.20 μB.", "The easiest direction is b. Spins along a cost 0.059 meV per magnetic atom more, and along c, the hardest, 0.619. The barrier between the first two is K = 0.43 MJ/m³, to within about 0.17 from the k-points and how they are summed.", "In meV per magnetic atom, the energy along a less that along b is made of +0.041 from spin–orbit coupling in second variation with smearing, +0.017 from removing the smearing and +0.001 from the dipolar fields between the atoms (without a sample's shape). Half the change in each element's spin–orbit energy is Ni +0.036, Pt −0.066. That splits what two elements cause together equally between them, and would add up to the first part if second order were exact. Here the shares add up to −0.030, which is far from it, so they are at best a rough guide to which element causes the anisotropy.", "Orbital moments are means over a site's atoms, projected on orthogonalised (Löwdin) atomic orbitals, in second variation, and positive where parallel to the atom's spin.", "The dipolar part is summed over the spin density of the run without spin–orbit coupling. It leaves out each atom's field on itself, taking an atom to be all the points that lie nearest to it.", "In its projected form, r²SCAN sees the spin density only along the direction that is being tested, so a tilt of the spins away from that direction has no exchange field. Symmetry lets the spins cant when they lie along some of these directions. The projected form leaves out the energy of that canting, which can exceed the whole anisotropy, and reverse its sign.", "The finest k-mesh has 6,912 points. The directions' energies are summed on it by tetrahedra, which have no smearing but converge more slowly with the k-mesh. The density, the spin and orbital moments and the elements' shares have a Gaussian smearing of 0.1 eV. The PAW data and the cutoff, of 627 eV, are the defaults of the DFT code."]}, "run_times": {"this_property": ["r²SCAN single point (12 atoms, 256 k-points, spin-polarised): 2.7 min on 8 vCPUs (Intel Xeon).", "NumPy and SciPy, dipolar sum over the spin density: 12 s on 8 vCPUs (Intel Xeon).", "r²SCAN single point with force-theorem magnetic anisotropy, continued from the converged state, 2 runs (12 atoms, 256 k-points, spin-polarised): 19 min (2,048-point k-mesh for the non-self-consistent bands) and 46 min (6,912-point k-mesh for the non-self-consistent bands) on 8 vCPUs (Intel Xeon).", "Together these used 9.0 vCPU-hours."]}}